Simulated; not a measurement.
{"material": "amorphous SiO₂/largely crystalline HfO₂ with an oxide layer of 75% Pm and 25% Ce", "family": "dipole layers between amorphous silica and largely crystalline hafnia", "design": {"dopant": "Ce", "codopant": "Pm", "share": 75}, "added_cations_1e14_per_cm2": {"Ce": 1.81, "Pm": 5.44}, "method": "Learned potentials made this structure. NEP89 quenched the two films, and PET-MAD relaxed them, and then, with every mass set to 25 u, melted the middle of the stack at 5000 K, held it at 3200 K for 4.5 ps, cooled it to 1400 K in 9 ps and then to 100 K, and relaxed it. r²SCAN in our DFT code at 500 eV (PAW, Γ point, dipole correction) then relaxed it for up to 12 steps, towards 0.12 eV/Å. Atoms tagged 0 stayed where the potentials put them, and those tagged 2 moved as one body. The undoped stacks' and crystalline oxides' values were calculated beforehand in our DFT code, with the same PAW files. A threshold shift is the vacuum step of a blank, which is the same stack with a layer of HfO₂, less this stack's. The learned potential is poor for open 4f shells, so it melted La in place of Pm, and only the DFT relaxation tells the two apart. There Pm is trivalent, with its 4f electrons held in the core, so their levels are left out of the gap.", "check_against_measurements": "This method missed its check: for six elements, differences between mean shifts were 0.32 V off, where 0.25 was allowed and predicting no change gives 0.44. That supports a large change's direction, and not its size. The other quantities are unchecked. No measured shift was compared for Ce. No measured shift was compared for Pm.", "limits": "There is no silicon channel, gate metal or fixed charge, and the layer was put at the interface by hand. The potentials have no explicit long-range electrostatics. PET-MAD's energies favour large dipoles more than r²SCAN's do, so it probably exaggerates differences between layers. The slab's free faces can set its gap. The melt's height is fixed by an assumed volume for each oxide, which the added thickness mostly repeats.", "note": "This is one small glass. Its step scatters from glass to glass by 0.6 to 1.2 V, depending on the layer, so only the mean of many is a prediction. A state's shares are as our DFT code divides it among the atoms, and another division would give other shares.", "caution": "Some of these results are doubtful; see the notes after them.", "zero_of_the_shifts": "The blank only adds HfO₂ to HfO₂, which should shift nothing, yet its vacuum step lies 0.26 ± 0.05 V from that of the stack with no layer, for an unknown cause. So the zero of these shifts is unsure by about that much, and those from the blank were mostly more negative than the measured ones.", "threshold_shift_of_all_cells_V": {"mean": -0.546, "standard_error": 0.064, "cells": 127, "mean_from_the_stack_with_no_layer": -0.279}, "r2SCAN": {"vacuum_step_hafnia_less_silica_eV": -0.701, "slab_gap_eV": 2.306, "highest_filled_state_shares": {"Si": 0.01, "O": 0.91, "Hf": 0.01, "Pm": 0.02, "Ce": 0.05}, "lowest_empty_state_shares": {"Si": 0.0, "O": 0.04, "Hf": 0.0, "Pm": 0.0, "Ce": 0.95}, "threshold_shift_V": -0.915, "largest_force_left_eV_per_angstrom": 0.062, "dopants": {"Ce": {"effective_coordination_number": 5.06, "oxygen_bond_angstrom": 2.235, "share_of_its_oxygens_on_Si": 0.36, "share_of_its_oxygens_on_Hf": 0.27}, "Pm": {"effective_coordination_number": 5.57, "oxygen_bond_angstrom": 2.368, "share_of_its_oxygens_on_Si": 0.48, "share_of_its_oxygens_on_Hf": 0.37}}, "Si_O_Si_bridges": 41, "oxygens_on_one_Si": 13, "O_O_bonds": 0}, "structure_from_the_learned_potentials": {"cell_angstrom": [10.5, 10.5, 29.0], "elements": "Si O Si O O O O O O Si O O O O Si Si O Si O Si O O O O Si O Si Si O O Si O O Si Si Si O O O Si O Si O O O Si Si Si Si O O O O O O O O O O O Si Si O O Si O O Si O O O O Hf O O O O O O O O O O O Hf Hf Hf O Hf O O O O O Hf Hf O O Hf O Hf O O O Hf O O O O Hf Hf O O Hf O O O O Hf Hf O O Hf Hf O O Hf O O Hf O O O Hf Hf O O O Hf O Hf O Hf O Pm O O O Pm Pm O O Pm O O Ce O O O O O Pm O Ce Pm", "tags": "111010101100101011100001100001100000100110101101111001101110001000011100111121222112111212221112212122221211222122212111211211122111122112212222111111111111111111111", "positions_angstrom": [[7.172, 8.492, 10.473], [0.005, 0.897, 10.299], [4.93, 9.921, 11.379], [9.895, 1.526, 6.066], [1.109, 10.022, 12.341], [2.95, 8.216, 5.344], [4.382, 5.175, 16.32], [3.954, 6.67, 8.768], [9.068, 10.046, 12.419], [10.33, 0.443, 11.914], [7.539, 0.433, 5.297], [5.524, 9.154, 5.268], [0.955, 7.038, 11.785], [8.316, 4.594, 7.709], [0.895, 4.899, 14.972], [4.426, 3.384, 8.591], [3.242, 4.675, 11.645], [7.238, 4.188, 8.908], [4.483, 2.958, 10.197], [0.412, 2.685, 6.608], [1.203, 8.597, 7.255], [1.874, 0.763, 8.233], [1.94, 2.366, 6.192], [7.257, 5.329, 10.027], [8.312, 5.819, 11.138], [10.326, 4.081, 6.044], [7.068, 9.426, 5.739], [8.041, 10.284, 8.338], [0.317, 2.795, 8.237], [6.191, 7.838, 9.341], [3.037, 3.13, 11.337], [9.375, 7.399, 7.289], [2.1, 6.208, 6.838], [9.219, 7.242, 5.672], [4.06, 9.236, 5.998], [2.875, 1.327, 7.043], [2.732, 9.374, 16.426], [3.12, 4.274, 8.263], [8.546, 5.795, 5.346], [10.134, 2.182, 14.374], [6.237, 8.951, 11.717], [1.636, 7.568, 6.065], [8.231, 7.465, 11.064], [5.764, 4.244, 8.238], [7.109, 2.798, 9.835], [5.967, 2.406, 10.962], [8.265, 1.59, 6.174], [4.655, 8.133, 8.915], [0.409, 6.633, 10.341], [6.003, 3.07, 12.368], [7.754, 9.873, 9.847], [0.289, 7.352, 5.139], [3.415, 0.221, 5.999], [9.768, 5.508, 10.482], [4.117, 9.037, 10.2], [9.588, 9.929, 8.002], [2.315, 5.01, 14.269], [5.584, 0.811, 10.867], [10.397, 1.82, 12.787], [7.849, 1.303, 7.753], [10.303, 8.498, 8.052], [2.657, 5.803, 8.312], [1.578, 5.964, 9.462], [7.112, 9.356, 7.371], [8.732, 4.411, 6.165], [4.313, 8.902, 7.549], [8.168, 8.371, 5.137], [0.995, 1.723, 9.298], [3.183, 2.238, 12.642], [10.486, 7.998, 9.562], [4.19, 2.051, 7.689], [7.878, 3.098, 5.672], [4.324, 5.165, 18.269], [7.926, 8.584, 19.979], [0.761, 8.559, 19.393], [2.551, 6.4, 18.092], [0.799, 4.44, 23.862], [5.702, 3.826, 18.914], [4.3, 4.44, 23.862], [0.8, 9.689, 23.862], [9.552, 2.031, 21.853], [4.32, 1.247, 20.196], [9.214, 8.595, 17.831], [7.8, 9.688, 23.862], [7.789, 9.939, 18.297], [7.644, 4.819, 18.489], [6.194, 7.504, 19.751], [4.302, 9.689, 23.862], [2.447, 7.572, 19.761], [6.051, 10.006, 22.042], [6.049, 2.033, 21.853], [9.552, 10.006, 22.042], [9.246, 0.952, 18.031], [5.964, 9.056, 18.484], [1.014, 4.909, 18.433], [2.55, 8.538, 23.433], [4.297, 7.249, 23.8], [1.032, 4.536, 16.538], [9.551, 3.289, 23.435], [7.531, 10.359, 16.276], [4.301, 5.874, 22.332], [7.803, 4.44, 23.863], [7.803, 7.247, 23.803], [4.302, 1.999, 23.809], [9.566, 7.449, 19.542], [2.55, 4.758, 22.044], [5.57, 2.022, 15.192], [3.58, 8.995, 19.112], [9.551, 4.753, 22.04], [6.051, 3.289, 23.436], [9.551, 8.538, 23.433], [7.734, 0.74, 20.172], [0.801, 7.247, 23.806], [4.302, 0.627, 22.337], [2.545, 7.284, 21.848], [0.827, 6.084, 20.187], [0.801, 1.998, 23.808], [4.348, 6.359, 20.119], [7.16, 1.922, 16.216], [4.305, 10.015, 17.58], [2.552, 2.036, 21.854], [6.197, 6.269, 18.136], [9.566, 1.891, 19.74], [2.551, 3.291, 23.437], [7.64, 3.911, 16.673], [0.823, 0.831, 20.207], [2.454, 1.984, 19.599], [6.052, 4.756, 22.044], [6.052, 7.282, 21.85], [6.138, 2.07, 19.737], [7.739, 6.079, 20.203], [0.511, 3.144, 19.196], [8.038, 3.234, 19.636], [7.802, 0.624, 22.335], [0.8, 5.876, 22.332], [8.59, 1.828, 14.764], [5.104, 8.877, 15.914], [7.801, 1.997, 23.804], [0.802, 0.626, 22.336], [2.409, 8.018, 13.979], [7.803, 5.873, 22.333], [9.554, 7.282, 21.85], [6.051, 8.539, 23.432], [2.552, 10.01, 22.045], [0.648, 10.072, 17.292], [9.522, 5.732, 18.282], [2.886, 3.878, 18.944], [10.241, 3.837, 14.411], [8.278, 5.575, 14.776], [2.445, 0.173, 14.126], [0.803, 1.527, 15.271], [4.146, 9.874, 12.732], [3.3, 6.954, 12.146], [2.803, 0.977, 17.964], [1.95, 2.611, 10.263], [10.461, 8.228, 13.555], [0.001, 6.269, 14.818], [4.743, 6.412, 13.836], [8.293, 7.811, 14.249], [8.093, 5.288, 12.6], [0.25, 9.441, 15.067], [7.174, 9.688, 14.156], [6.11, 1.132, 17.962], [3.736, 7.302, 15.544], [4.46, 3.912, 14.085]]}, "structure_after_r2SCAN": {"cell_angstrom": [10.5, 10.5, 29.0], "elements": "Si O Si O O O O O O Si O O O O Si Si O Si O Si O O O O Si O Si Si O O Si O O Si Si Si O O O Si O Si O O O Si Si Si Si O O O O O O O O O O O Si Si O O Si O O Si O O O O Hf O O O O O O O O O O O Hf Hf Hf O Hf O O O O O Hf Hf O O Hf O Hf O O O Hf O O O O Hf Hf O O Hf O O O O Hf Hf O O Hf Hf O O Hf O O Hf O O O Hf Hf O O O Hf O Hf O Hf O Pm O O O Pm Pm O O Pm O O Ce O O O O O Pm O Ce Pm", "tags": "111010101100101011100001100001100000100110101101111001101110001000011100111121222112111212221112212122221211222122212111211211122111122112212222111111111111111111111", "positions_angstrom": [[7.193, 8.501, 10.47], [-0.067, 0.985, 10.224], [5.01, 9.987, 11.35], [9.895, 1.526, 6.066], [1.186, 10.136, 12.116], [2.95, 8.216, 5.344], [4.801, 5.618, 15.936], [3.954, 6.67, 8.768], [9.127, 10.248, 12.453], [10.381, 0.567, 11.835], [7.539, 0.433, 5.297], [5.524, 9.154, 5.268], [0.935, 7.046, 11.775], [8.316, 4.594, 7.709], [1.403, 5.268, 14.693], [4.426, 3.384, 8.591], [3.344, 4.791, 11.38], [7.24, 4.21, 8.895], [4.518, 2.934, 10.174], [0.412, 2.685, 6.608], [1.203, 8.597, 7.255], [1.874, 0.763, 8.233], [1.94, 2.366, 6.192], [7.223, 5.356, 10.01], [8.276, 5.82, 11.136], [10.326, 4.081, 6.044], [7.068, 9.426, 5.739], [8.041, 10.284, 8.338], [0.317, 2.795, 8.237], [6.19, 7.863, 9.348], [3.098, 3.228, 11.283], [9.375, 7.399, 7.289], [2.1, 6.208, 6.838], [9.219, 7.242, 5.672], [4.06, 9.236, 5.998], [2.875, 1.327, 7.043], [3.173, 10.003, 15.942], [3.12, 4.274, 8.263], [8.546, 5.795, 5.346], [10.529, 2.605, 14.144], [6.302, 9.024, 11.718], [1.636, 7.568, 6.065], [8.224, 7.465, 11.08], [5.764, 4.244, 8.238], [7.18, 2.806, 9.767], [6.032, 2.362, 10.852], [8.265, 1.59, 6.174], [4.652, 8.137, 8.926], [0.381, 6.631, 10.339], [6.088, 3.017, 12.252], [7.812, 9.856, 9.847], [0.289, 7.352, 5.139], [3.415, 0.221, 5.999], [9.742, 5.505, 10.495], [4.126, 9.0, 10.267], [9.588, 9.929, 8.002], [2.776, 5.527, 13.936], [5.654, 0.785, 10.62], [10.658, 1.958, 12.649], [7.849, 1.303, 7.753], [10.303, 8.498, 8.052], [2.657, 5.803, 8.312], [1.558, 5.985, 9.444], [7.112, 9.356, 7.371], [8.732, 4.411, 6.165], [4.313, 8.902, 7.549], [8.168, 8.371, 5.137], [1.013, 1.747, 9.288], [3.267, 2.53, 12.697], [10.462, 7.999, 9.562], [4.19, 2.051, 7.689], [7.878, 3.098, 5.672], [4.772, 5.695, 17.887], [8.372, 9.162, 19.555], [1.229, 9.129, 18.98], [2.987, 6.926, 17.664], [1.253, 5.06, 23.471], [6.138, 4.4, 18.607], [4.754, 5.06, 23.471], [1.254, 10.309, 23.472], [10.006, 2.651, 21.462], [4.771, 1.81, 19.823], [9.691, 9.181, 17.446], [8.254, 10.308, 23.471], [8.246, 10.498, 17.901], [8.072, 5.389, 18.176], [6.618, 8.091, 19.344], [4.756, 10.309, 23.472], [2.891, 8.102, 19.356], [6.505, 10.626, 21.652], [6.503, 2.653, 21.462], [10.006, 10.626, 21.651], [9.712, 1.494, 17.638], [6.415, 9.625, 18.06], [1.456, 5.439, 18.053], [3.004, 9.158, 23.042], [4.751, 7.869, 23.409], [1.592, 4.789, 16.211], [10.005, 3.909, 23.044], [7.888, 10.898, 15.815], [4.755, 6.494, 21.941], [8.257, 5.06, 23.472], [8.257, 7.867, 23.412], [4.756, 2.619, 23.419], [10.018, 8.024, 19.126], [3.004, 5.378, 21.653], [5.812, 2.672, 15.025], [4.018, 9.5, 18.642], [10.005, 5.373, 21.649], [6.505, 3.909, 23.045], [10.005, 9.158, 23.043], [8.193, 1.307, 19.786], [1.255, 7.867, 23.416], [4.756, 1.247, 21.946], [2.999, 7.904, 21.458], [1.281, 6.665, 19.786], [1.255, 2.618, 23.418], [4.782, 6.939, 19.733], [7.479, 2.426, 15.861], [4.722, 10.551, 17.15], [3.006, 2.656, 21.464], [6.612, 6.823, 17.772], [10.014, 2.447, 19.35], [3.005, 3.911, 23.046], [7.983, 4.429, 16.403], [1.267, 1.4, 19.816], [2.905, 2.546, 19.228], [6.506, 5.376, 21.654], [6.506, 7.902, 21.46], [6.592, 2.634, 19.371], [8.193, 6.69, 19.818], [0.957, 3.72, 18.868], [8.488, 3.799, 19.284], [8.256, 1.244, 21.944], [1.254, 6.496, 21.942], [8.969, 2.741, 14.538], [5.528, 9.225, 15.576], [8.255, 2.617, 23.414], [1.256, 1.246, 21.945], [2.565, 8.302, 13.704], [8.257, 6.493, 21.942], [10.008, 7.902, 21.46], [6.505, 9.159, 23.042], [3.006, 10.63, 21.655], [1.094, 10.645, 16.979], [9.974, 6.264, 17.886], [3.332, 4.436, 18.594], [10.897, 4.211, 13.93], [8.848, 5.564, 14.577], [2.512, 0.452, 13.831], [1.079, 1.906, 15.132], [4.37, 10.235, 12.741], [3.245, 6.973, 11.965], [3.232, 1.493, 17.621], [2.006, 2.578, 10.277], [10.642, 8.476, 13.511], [0.423, 6.56, 14.728], [4.976, 6.834, 13.417], [8.565, 7.836, 14.224], [8.002, 5.265, 12.58], [0.618, 9.808, 14.917], [7.265, 9.584, 14.081], [6.563, 1.674, 17.613], [4.034, 7.699, 15.136], [4.826, 4.291, 13.784]]}, "notes_on_the_results": {"known_limit": "Where our DFT code holds a lanthanide's 4f shell in the core, it uses pslibrary's PAW files with an added f projector. That projector was set by agreement with VASP, so a repeat in VASP isn't wholly independent. "}, "run_times": ["melt and quench of 2 cells with the learned potential PET-MAD, 64 runs (165 atoms): 2,588 to 6,067 s each on 4 vCPUs (AMD EPYC, Intel Xeon).", "r²SCAN relaxation in our DFT code, 128 runs (165 atoms): 529 to 2,604 s each on 16 vCPUs (AMD EPYC, Intel Xeon).", "HSE06 single point in our DFT code, 4 runs (165 atoms): 817 to 1,322 s each on 16 vCPUs (AMD EPYC, Intel Xeon)."]}